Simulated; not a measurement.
{"formula": "CaVF5", "space_group": "C2/c", "property": "phonon spectrum", "method": {"name": "harmonic phonons by finite displacements in r²SCAN+U", "program": "The DFT code for the forces and phonopy 4.13 for the interpolation, with our own scripts for the force constants and sums", "known_error": "In our tests of r²SCAN on magnetic insulators, mostly with a U, the highest optical frequency at Γ, without any longitudinal shift, was typically 1% from the measured one and at worst 35% (17 crystals), and the entropy, which lacks the spins' part, up to 22% too low (4)."}, "notes": ["The force constants are from frozen waves at 6 distinct wavevectors, on a superlattice that is at least 11 Å across.", "The LO–TO splitting is from Born charges and ε∞ found by perturbation theory with PBEsol+U, on the crystal as relaxed in PBEsol+U, with a U of 2.4 eV on V, so the longitudinal modes and the highest frequency are less sure than the rest.", "The optical frequencies at Γ are without the shift of the longitudinal modes.", "The sums over the modes are given whether or not the crystal survives to each temperature, and leave out anharmonicity, thermal expansion and the spins' part.", "An instability between the calculated wavevectors could be missed, as could a weak one to a uniform strain.", "The Debye temperature is that of a Debye spectrum with the same mean frequency, and can lie far from the usual one, which rests on the sound waves.", "The dispersion's lines are in the reciprocal axes of the conventional cell, and run from Γ up to the wave that doubles the primitive cell. A point with * is interpolated, which is least sure for the lowest branches, and can make a real mode imaginary. At ζ = 0 the longitudinal modes have their shift for that direction.", "Wavevectors q are in the reciprocal axes of the conventional cell.", "The remaining notes are on the crystal's structure and ground state.", "In our tests on five chlorides and bromides, the gap in r²SCAN with a U was up to 1.5 eV too narrow. We have tested no fluoride, whose gap may be several eV too narrow.", "r²SCAN+U can choose the wrong magnetic order, or give one to a crystal that really has none."], "structure": {"cell": {"a": 9.045, "b": 6.463, "c": 7.686, "beta": 115.29}, "sites": [["Ca", "4e", 0, 0.4536, 0.25], ["V", "4a", 0, 0, 0], ["F", "4e", 0, 0.0875, 0.25], ["F", "8f", 0.0119, 0.2956, 0.9686], ["F", "8f", 0.2304, 0.02, 0.6193]], "relaxed_in": "r²SCAN+U (U = 1 eV on V)", "starting_structure": "a calculated one from the Materials Project"}, "values": {"has_imaginary_modes": false, "highest_frequency_cm-1": 697, "optical_frequencies_at_gamma_cm-1": [47, 48, 72, 107, 124, 142, 144, 164, 176, 186, 195, 200, 216, 220, 223, 226, 237, 241, 242, 245, 263, 266, 269, 279, 306, 311, 313, 333, 438, 462, 462, 474, 482, 500, 516, 545, 583, 585, 604], "highest_longitudinal_frequency_at_gamma_cm-1": 697, "frequencies_at_zone_boundary_cm-1": {"q = (1/2, 1/2, 0)": [25, 77, 84, 89, 101, 110, 113, 121, 138, 145, 156, 168, 178, 179, 187, 192, 204, 216, 220, 226, 242, 244, 253, 257, 263, 294, 296, 321, 331, 332, 335, 431, 431, 451, 509, 513, 520, 527, 546, 594, 602, 649], "q = (1, 0, 0)": [49, 50, 53, 77, 84, 105, 106, 133, 134, 140, 154, 184, 184, 197, 200, 209, 218, 218, 220, 223, 230, 243, 244, 244, 268, 271, 284, 311, 314, 318, 376, 441, 462, 475, 489, 500, 514, 516, 573, 582, 597, 604], "q = (0, 0, 1/2)": [61, 61, 77, 77, 80, 80, 110, 110, 131, 131, 160, 160, 184, 184, 209, 209, 215, 215, 235, 235, 252, 252, 264, 264, 273, 273, 299, 299, 307, 307, 383, 383, 463, 463, 481, 481, 518, 518, 589, 589, 619, 619], "q = (1/2, 1/2, 1/2)": [64, 84, 85, 95, 97, 107, 113, 127, 136, 136, 154, 156, 187, 188, 194, 197, 223, 225, 228, 228, 242, 245, 249, 250, 253, 261, 308, 315, 329, 334, 371, 374, 433, 446, 504, 512, 530, 531, 583, 601, 609, 616], "q = (1, 0, 1/2)": [75, 75, 92, 92, 95, 95, 131, 131, 152, 152, 160, 160, 178, 178, 187, 187, 209, 209, 216, 216, 237, 237, 256, 256, 268, 268, 300, 300, 344, 344, 378, 378, 480, 480, 483, 483, 514, 514, 576, 576, 619, 619]}, "dispersion_cm-1": {"(ζ, 0, 0)": {"ζ = 0": [0, 0, 0, 47, 48, 72, 108, 124, 142, 144, 164, 176, 188, 195, 200, 216, 220, 223, 226, 241, 242, 245, 263, 266, 269, 269, 279, 306, 311, 313, 345, 438, 461, 462, 475, 482, 500, 516, 583, 585, 604, 697], "ζ = 1/2*": [35, 36, 44, 77, 78, 99, 105, 135, 137, 139, 144, 170, 184, 198, 198, 200, 220, 221, 223, 230, 240, 244, 252, 256, 264, 283, 307, 309, 313, 316, 340, 440, 464, 475, 477, 485, 516, 521, 552, 580, 605, 667], "ζ = 1": [49, 50, 53, 77, 84, 105, 106, 133, 134, 140, 154, 184, 184, 197, 200, 209, 218, 218, 220, 223, 230, 243, 244, 244, 268, 271, 284, 311, 314, 318, 376, 441, 462, 475, 489, 500, 514, 516, 573, 582, 597, 604]}, "(0, ζ, 0)": {"ζ = 0": [0, 0, 0, 47, 48, 72, 107, 133, 142, 144, 175, 186, 193, 195, 200, 216, 219, 223, 226, 237, 242, 245, 245, 263, 266, 269, 306, 311, 313, 316, 333, 439, 461, 462, 474, 500, 516, 545, 572, 585, 604, 622], "ζ = 1/2*": [46, 71, 82, 84, 89, 111, 126, 126, 135, 144, 153, 171, 177, 181, 185, 203, 217, 223, 227, 236, 243, 245, 248, 254, 258, 264, 266, 321, 330, 333, 362, 430, 430, 456, 498, 509, 526, 561, 566, 590, 598, 610], "ζ = 1": [49, 50, 53, 77, 84, 105, 106, 133, 134, 140, 154, 184, 184, 197, 200, 209, 218, 218, 220, 223, 230, 243, 244, 244, 268, 271, 284, 311, 314, 318, 376, 441, 462, 475, 489, 500, 514, 516, 573, 582, 597, 604]}, "(0, 0, ζ)": {"ζ = 0": [0, 0, 0, 47, 48, 72, 107, 124, 142, 160, 164, 176, 186, 195, 200, 216, 220, 226, 226, 241, 242, 245, 248, 263, 266, 269, 279, 306, 313, 330, 352, 438, 461, 462, 480, 482, 500, 533, 583, 585, 604, 627], "ζ = 1/4*": [40, 49, 52, 61, 68, 77, 100, 122, 127, 156, 160, 167, 183, 198, 203, 205, 223, 228, 230, 232, 239, 248, 259, 262, 274, 275, 285, 300, 308, 325, 359, 418, 462, 463, 480, 482, 507, 528, 586, 588, 610, 625], "ζ = 1/2": [61, 61, 77, 77, 80, 80, 110, 110, 131, 131, 160, 160, 184, 184, 209, 209, 215, 215, 235, 235, 252, 252, 264, 264, 273, 273, 299, 299, 307, 307, 383, 383, 463, 463, 481, 481, 518, 518, 589, 589, 619, 619]}}, "density_of_states": {"bin_width_cm-1": 40, "percent_of_modes": [1, 6, 10, 10, 10, 14, 12, 7, 5, 2, 3, 4, 7, 3, 4, 4, 1, 0]}, "mean_frequency_cm-1": 282, "mean_frequency_by_element_cm-1": {"Ca": 228, "V": 332, "F": 283}, "debye_temperature_of_the_mean_frequency_K": 542, "widest_gap_cm-1": 0, "zero_point_energy_meV_per_atom": 52.5, "vibrational_free_energy_meV_per_atom": {"50 K": 52, "100 K": 50, "200 K": 38, "298 K": 17, "600 K": -86, "1000 K": -280}, "vibrational_entropy_J_per_K_mol_atoms": {"50 K": 2.0, "100 K": 6.8, "200 K": 16.6, "298 K": 24.3, "600 K": 40.0, "1000 K": 52.4}, "isochoric_heat_capacity_J_per_K_mol_atoms": {"50 K": 4.1, "100 K": 10.3, "200 K": 17.6, "298 K": 20.8, "600 K": 23.7, "1000 K": 24.5}, "isochoric_specific_heat_at_298_K_J_per_g_K": 0.784, "mean_on_site_force_constant_N_per_m": {"Ca": 142, "V": 420, "F": 122}, "rms_displacement_along_one_axis_at_298_K_Å": {"Ca": 0.087, "V": 0.077, "F": 0.141}, "rms_displacement_along_one_axis_at_0_K_Å": {"Ca": 0.047, "V": 0.039, "F": 0.07}, "rms_displacement_by_axis_at_298_K_Å": {"Ca": {"a": 0.082, "b": 0.088, "c": 0.093}, "V": {"a": 0.076, "b": 0.079, "c": 0.075}, "F": {"a": 0.143, "b": 0.135, "c": 0.145}}}, "ground_state": {"method": "r²SCAN+U", "program": "dft", "energy_above_hull_meV_per_atom": 0, "magnetic_order": "antiferromagnetic"}, "notes_on_the_results": {"notes": ["The zone's boundary is listed only where a wave doubles the cell. The softest mode there has 100% of its kinetic energy on F. F moves furthest.", "The spectrum has no gap wider than 6 cm⁻¹.", "The forces are those of its calculated antiferromagnetic order at 0 K."]}, "run_times": {"this_property": ["r²SCAN+U single point, 108 runs (spin-polarised): from 25 s (14 atoms, 128 k-points) to 3.0 min (28 atoms, 64 k-points) on 16 vCPUs, summing to 2.5 h.", "PBEsol+U single point, 4 runs (14 atoms, spin-polarised): from 6 s (30 k-points, light settings) to 20 s (48 k-points) on 4 vCPUs, summing to 47 s.", "PBEsol+U single point (14 atoms, 196 k-points, spin-polarised): 11 s on 16 vCPUs (AMD EPYC).", "PBEsol+U search for the lowest filling of the orbitals, 2 runs (14 atoms, 12 k-points, spin-polarised, light settings): 5 to 44 s each on 4 vCPUs (Intel Xeon).", "PBEsol+U relaxation (14 atoms, 48 k-points, spin-polarised, 5 steps): 15 s on 16 vCPUs (AMD EPYC).", "PBEsol+U single point with band energies, 2 runs (14 atoms, 196 k-points, spin-polarised): 22 s (bands at 189 k-points) and 22 s (bands at 54 k-points) on 16 vCPUs.", "PBEsol+U DFPT permittivity and Born charges with their ground state (14 atoms, 75 k-points, further k-points of its own for the field's response, spin-polarised): 2.7 min on 16 vCPUs (Intel Xeon).", "phonopy, phonon spectrum and thermal properties from given force constants (14 atoms): 5 s on 4 vCPUs (AMD EPYC).", "phonopy, phonon density of states from given force constants (14 atoms): 3 s on 4 vCPUs (AMD EPYC).", "phonopy, phonon dispersion from given force constants (14 atoms): 2 s on 4 vCPUs (AMD EPYC).", "Together these used 42 vCPU-hours."]}}